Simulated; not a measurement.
{"formula": "Ta3Nb4W", "space_group": "P4/mmm", "property": "plasma frequency and Fermi velocity", "method": {"name": "r²SCAN", "program": "The DFT code and BoltzTraP2 26.3.1", "known_error": "In our tests on 28 metals, its plasma frequencies missed the measured ones by 13% in the median and were mostly too high, most of all in the magnets Fe and FeSn, at 1.7 and 2.6 times the measured."}, "notes": ["BoltzTraP2 interpolated the bands from 144 irreducible k-points. The sums over the Fermi surface are at 300 K, without spin–orbit coupling. The plasma frequency is Drude's, unscreened. All electrons are taken to have one mean free path λ, which isn't calculated. Correlations that make electrons heavier are left out."], "structure": {"cell": {"a": 4.641, "c": 6.57}, "sites": [["Ta", "1a", 0, 0, 0], ["Ta", "1b", 0, 0, 0.5], ["Ta", "1c", 0.5, 0.5, 0], ["Nb", "4i", 0, 0.5, 0.2546], ["W", "1d", 0.5, 0.5, 0.5]], "relaxed_in": "r²SCAN", "starting_structure": "a calculated one from the Alexandria database"}, "values": {"plasma_frequency_eV": 7.74, "rms_fermi_velocity_1e5_m_per_s": 5.87, "resistivity_times_mean_free_path_1e-16_ohm_m2": 5.1, "lowest_plasma_frequency_eV": 7.58, "highest_plasma_frequency_eV": 8.05, "resistivity_times_mean_free_path_along_best_axis_1e-16_ohm_m2": 4.99, "resistivity_times_mean_free_path_along_worst_axis_1e-16_ohm_m2": 5.16}, "ground_state": {"method": "r²SCAN", "program": "dft", "energy_above_hull_meV_per_atom": 32, "magnetic_order": "none"}, "notes_on_the_results": {"notes": ["The plasma frequency is 7.58 eV in the ab plane and 8.05 along c, with a root mean square of 7.74. On their own k-mesh, these sums have 1.17 states per eV and atom at the Fermi level.", "The resistivity times λ is 5.16 × 10⁻¹⁶ Ω m² in the ab plane and 4.99 along c, with a harmonic mean of 5.10."]}, "run_times": {"this_property": ["r²SCAN single point with band energies, 2 runs (8 atoms, 288 k-points): 11 s (bands at 60 k-points) and 12 s (bands at 144 k-points) on 4 vCPUs (AMD EPYC).", "r²SCAN single point with band energies (8 atoms, 288 k-points, bands at 320 k-points): 8 s on 16 vCPUs (AMD EPYC).", "BoltzTraP2, band interpolation and Boltzmann transport, 2 runs (8 atoms, 10 bands): 13 s (60 irreducible k-points) and 14 s (144 irreducible k-points) on 4 vCPUs.", "Together these used 5.5 vCPU-minutes."]}}